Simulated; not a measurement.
{"formula": "AuCdSb", "space_group": "F-43m", "property": "Seebeck coefficient against doping and temperature", "of": {"carriers": "holes"}, "method": {"name": "Boltzmann equation at a constant relaxation time, on HSE06's bands with spin–orbit coupling, as our own script fitted them to its levels and r²SCAN's", "program": "The DFT code and BoltzTraP2 26.3.1", "known_error": "In our tests on five undoped semimetals at 300 K, it had the wrong sign in two, and missed the measured coefficients by 8 to 79 μV/K, while it gave another, Fe₂VAl, a false gap of about 1 eV. In later tests with the DFT code on ScAs and WSi₂, whose bands overlap by over 1 eV, it had the right signs, and missed their small coefficients by up to 7 μV/K. Our only test on a doped crystal whose bands overlap by over 0.1 eV in r²SCAN was Cu₃SbSe₄, which is really a semiconductor, and there it missed measured coefficients by up to 370 μV/K."}, "notes": ["Each mass is that of one parabolic band with as many holes and the same conductivity or Seebeck coefficient. Those are of the holes alone, and count the undoped crystal's own among them.", "While one sign of carrier conducts, the coefficient depends on how the relaxation time changes with energy, and not on its length. The second set of values has scattering in proportion to the density of states, which in doped crystals missed measurements by more, nearly always falling short, and sometimes had the wrong sign. Among undoped semimetals it had the measured sign in CoSi, NbP, NbAs, TaAs and ScAs, but on r²SCAN's bands not in Fe₂VAl.", "Doping only moves the Fermi level in the static crystal's bands, which is crude at 10²¹ per cm³. Phonon drag and polarons are left out, and whether the crystal can be so doped or so heated isn't calculated."], "caution": "Some of these results are doubtful; see the notes after them.", "structure": {"cell": {"a": 6.605}, "sites": [["Au", "4a", 0, 0, 0], ["Cd", "4c", 0.25, 0.25, 0.25], ["Sb", "4d", 0.75, 0.75, 0.75]], "relaxed_in": "r²SCAN", "starting_structure": "a calculated one from the Materials Project"}, "values": {"net_doping_per_cm3": [1e+18, 1e+19, 1e+20, 1e+21], "seebeck_coefficient_microvolt_per_K": {"300 K": [4, 4, 4, 3], "600 K": [6, 6, 6, 7], "900 K": [7, 7, 7, 9]}, "seebeck_coefficient_with_scattering_by_density_of_states_microvolt_per_K": {"300 K": [4, 4, 4, 3], "600 K": [6, 6, 6, 5], "900 K": [5, 5, 5, 6]}, "conductivity_over_relaxation_time_1e18_per_ohm_m_s": {"300 K": [400, 400, 400, 420], "600 K": [400, 400, 410, 420], "900 K": [410, 410, 410, 430]}, "undoped_seebeck_coefficient_microvolt_per_K": {"300 K": 4, "600 K": 6, "900 K": 7}, "undoped_seebeck_coefficient_with_scattering_by_density_of_states_microvolt_per_K": {"300 K": 4, "600 K": 6, "900 K": 5}, "undoped_conductivity_over_relaxation_time_1e18_per_ohm_m_s": {"300 K": 400, "600 K": 400, "900 K": 410}, "undoped_carriers_of_each_sign_per_cm3": {"300 K": 1.9e+21, "600 K": 1.9e+21, "900 K": 2e+21}, "fermi_level_below_the_valence_band_top_eV": {"300 K": [0.98, 0.98, 0.99, 1.09], "600 K": [0.98, 0.98, 0.99, 1.09], "900 K": [0.98, 0.98, 0.99, 1.09]}, "conductivity_mass_in_electron_masses": {"300 K": [0.26, 0.26, 0.26, 0.27], "600 K": [0.26, 0.26, 0.26, 0.27], "900 K": [0.26, 0.26, 0.26, 0.27]}, "seebeck_mass_in_electron_masses": {"300 K": [0.87, 0.87, 0.86, 0.81], "600 K": [0.85, 0.85, 0.84, 0.82], "900 K": [0.82, 0.82, 0.82, 0.82]}, "highest_power_factor_over_relaxation_time_1e10_W_per_m_K2_s": {"300 K": 0.51, "600 K": 1.9, "900 K": 3.6}, "doping_at_that_power_factor_per_cm3": {"300 K": 1e+20, "600 K": 1e+21, "900 K": 1e+21}, "seebeck_coefficient_at_that_power_factor_microvolt_per_K": {"300 K": 4, "600 K": 7, "900 K": 9}, "overlap_of_these_bands_eV": 1.82}, "ground_state": {"method": "r²SCAN", "program": "dft", "energy_above_hull_meV_per_atom": 8, "magnetic_order": "none"}, "notes_on_the_results": {"notes": ["The bands are r²SCAN's, corrected by a fit to HSE06's own levels at 65 k-points. Near the edges the fit misses a point that is left out of it by about 5 meV, on average.", "The bands have an overlap of 1.82 eV, against an overlap of 1.65 eV in r²SCAN with spin–orbit coupling. A narrow gap or an overlap can change much with the method, and these results with it.", "Within 0.3 eV of their top, the valence bands have maxima at Γ (one valley).", "BoltzTraP2 interpolated the bands from 639 k-points that symmetry leaves distinct, and misses further points in and around the overlap by about 5 meV.", "If the real crystal has a gap, even HSE06 may leave it too narrow or closed, since the structure was relaxed without one, which can move the bonds that set it.", "The undoped crystal's own electrons and holes change the coefficient by 10 μV/K or more up to 10²¹ per cm³ at 300 K, up to 10²¹ at 600 K and up to 10²¹ at 900 K, and the second set's often at heavier doping and lower temperature too. Those values hang on the overlap, and on giving electrons and holes the same relaxation time.", "The undoped values hang on the overlap, and the coefficient above all on the assumption that electrons and holes have the same relaxation time.", "The highest power factor is sought among the dopings of 10¹⁷ to 10²¹ per cm³ that give the coefficient the carriers' own sign, and leave the Fermi level within 0.5 eV of the overlap. At 600 and 900 K it is still rising at one of those limits. At 300, 600 and 900 K its coefficient is under 100 μV/K in size, so the carriers' own conduction of heat would leave a poor thermoelectric."]}, "run_times": {"this_property": ["r²SCAN+SOC single point with band energies, 9 runs (3 atoms, 9×9×9 k-mesh): from 12 s (bands at 4 k-points) to 30 s (bands at 136 k-points) on 4 vCPUs (AMD EPYC), summing to 3.0 min.", "Gaussian-process model of a hybrid's correction to the bands, 4 runs: 2 s each on 4 vCPUs (AMD EPYC), summing to 8 s.", "HSE06+SOC single point with band energies, 3 runs (3 atoms, 5×5×5 k-mesh, light settings): from 47 s to 73 s (both of those: bands at 17 k-points) on 16 vCPUs (AMD EPYC), summing to 3.0 min.", "BoltzTraP2, band interpolation and Boltzmann transport (3 atoms, 10 bands, 639 irreducible k-points): 31 s on 4 vCPUs (AMD EPYC).", "BoltzTraP2, band interpolation and search for valleys (3 atoms, 10 bands, 639 irreducible k-points): 28 s on 4 vCPUs (AMD EPYC).", "Together these used 65 vCPU-minutes."]}}